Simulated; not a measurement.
{"formula": "YAlS3", "space_group": "R-3", "property": "refractive index and optical absorption", "method": {"name": "r²SCAN by independent particles, moved to HSE06's gap, without excitons, local fields, phonons or spin–orbit coupling", "program": "dft", "known_error": "In our tests on 54 crystals with direct gaps over 1.2 eV, it missed the refractive index measured below the gap by 3% on average, while Abbe numbers were about a quarter too high, and absorption near the edge was often only half the measured."}, "notes": ["The onsets share the error of HSE06's gap. In our tests on 150 semiconductors to which it gave 1 to 4 eV, HSE06 missed the measured gap by 0.3 eV on average, and was up to about 1 eV too narrow in ionic ones.", "Coordinates of k are in the reciprocal axes of the conventional cell.", "The remaining notes are on the crystal's structure and ground state.", "The gap in r²SCAN is typically 20 to 30% too narrow, by our tests."], "caution": "The crystal's structure or ground state is in some doubt; see the notes after the results.", "values": {"refractive_index_at_long_wavelengths": 2.47, "electronic_permittivity": 6.09, "refractive_index_at_589_nm": 2.61, "refractive_index_at_589_nm_by_polarisation": {"across c": 2.61, "along c": 2.62}, "birefringence_at_long_wavelengths": 0.008, "birefringence_at_589_nm": 0.017, "abbe_number": 13, "onset_of_direct_absorption_at_1_per_μm_eV": 3.23, "onset_above_band_gap_eV": 0.27, "onset_of_direct_absorption_at_10_per_μm_eV": 3.69, "direct_absorption_at_589_nm_per_μm": 0, "efficiency_of_an_ideal_solar_cell_0.5_μm_thick_by_direct_absorption_percent": 2.4}, "structure": {"cell": {"a": 6.448, "c": 17.597}, "sites": [["Y", "6c", 0, 0, 0.1453], ["Al", "6c", 0, 0, 0.3419], ["S", "18f", 0.0137, 0.3778, 0.9236]], "relaxed_in": "r²SCAN", "starting_structure": "a calculated one from the Alexandria database"}, "ground_state": {"method": "r²SCAN", "program": "dft", "energy_above_hull_meV_per_atom": 108, "magnetic_order": "none"}, "notes_on_the_results": {"notes": ["Every transition is moved up by 0.58 eV, which makes the least direct gap 3.19 eV, as in HSE06. The band gap in HSE06 is 2.97 eV, and without phonons nothing is absorbed between the two.", "The transition across r²SCAN's least direct gap, at a point near k = (0.32, 0.29, 0.49), is weak: its Kane energy 2|p|²/m is 0.07 eV, as a mean over polarisations (0.09 across c and 0.03 along c). The first transition at that point whose mean Kane energy is 1 eV or more lies 1.27 eV higher.", "The polarisations' onsets lie close together: their spread, from where one reaches 1 per μm to where all do, is 0.02 eV.", "Up to 10 eV, the mean ε₂, smoothed by 0.1 eV, has peaks of 7.0 at 4.8 eV and 9.5 at 7.3 eV.", "Sunlight (AM1.5G) offers 2.0 mA/cm² above the band gap of 2.97 eV, of which a film 500 nm thick on a mirror, with no reflection at its front, absorbs 1.0 by direct transitions. With only the radiative loss of a perfect absorber with that gap, a film's efficiency would be 2.4%.", "The remaining notes are on the crystal's structure and ground state.", "Another structure of this formula, one from Alexandria in space group Ama2, lies 70 meV per atom below the crystal."]}, "run_times": {"this_property": ["HSE06 single point with band energies (10 atoms, 50 k-points, bands at 5 k-points): 14 s on 16 vCPUs (Intel Xeon).", "r²SCAN single point with independent-particle optics (10 atoms, 98 k-points, 83 bands, k·p interpolation between the k-points): 49 s on 4 vCPUs (Intel Xeon).", "r²SCAN single point with independent-particle optics (10 atoms, 98 k-points, 1 k-point for the optics, 30 empty bands): 13 s on 4 vCPUs (Intel Xeon).", "Together these used 7.9 vCPU-minutes."]}}